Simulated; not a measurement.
{"formula": "Ca7NbSi2N9", "space_group": "P2_1/m", "property": "effective masses", "method": {"name": "r²SCAN without spin–orbit coupling or phonons, as the bare bands' conductivity masses, averaged over each edge's carriers at 300 K", "program": "The DFT code and BoltzTraP2 26.3.1", "known_error": "In our tests against HSE06 with spin–orbit coupling, r²SCAN's mean masses were 8% off for the electrons of 12 semiconductors and 13% off for the holes of nine, which were mostly too light."}, "notes": ["A carrier's mass is the harmonic mean over directions.", "The distance to the next band is the least at one k-point, among the states within 0.1 eV of the edge.", "The remaining notes are on the crystal's structure and ground state.", "The gap in r²SCAN is typically 20 to 30% too narrow, by our tests."], "structure": {"cell": {"a": 6.022, "b": 9.885, "c": 8.964, "beta": 92}, "sites": [["Ca", "2e", 0.0902, 0.25, 0.1987], ["Ca", "4f", 0.0691, 0.5781, 0.1691], ["Ca", "4f", 0.2488, 0.078, 0.5049], ["Ca", "4f", 0.4321, 0.5558, 0.8336], ["Nb", "2e", 0.7204, 0.25, 0.438], ["Si", "2e", 0.324, 0.25, 0.938], ["Si", "2e", 0.5411, 0.25, 0.7223], ["N", "2e", 0.2467, 0.25, 0.7412], ["N", "2e", 0.4431, 0.25, 0.3332], ["N", "2e", 0.62, 0.25, 0.9158], ["N", "4f", 0.1155, 0.5986, 0.6575], ["N", "4f", 0.2327, 0.1007, 0.0181], ["N", "4f", 0.3664, 0.6098, 0.3695]], "relaxed_in": "r²SCAN", "starting_structure": "a calculated one from the Materials Project"}, "values": {"electron_mass_mₑ": 0.75, "electron_masses_by_direction_mₑ": {"along b": 0.39, "at 40° from c": 0.95, "at 40° from the normal to the bc plane": 2.4}, "electron_density_of_states_mass_mₑ": 0.93, "effective_density_of_conduction_states_at_300_K_per_cm3": 2.2e+19, "conduction_bottom_at": "Γ", "distance_to_the_next_conduction_band_eV": 0.44, "hole_mass_mₑ": 1.3, "hole_masses_by_direction_mₑ": {"along b": 0.67, "at 33° from c": 1.3, "at 33° from the normal to the bc plane": 26}, "hole_density_of_states_mass_mₑ": 2.8, "effective_density_of_valence_states_at_300_K_per_cm3": 1.2e+20, "valence_top_at": "Γ", "distance_to_the_next_valence_band_eV": 0.01}, "ground_state": {"method": "r²SCAN", "program": "dft", "energy_above_hull_meV_per_atom": 0, "magnetic_order": "none"}, "run_times": {"this_property": ["r²SCAN single point with band energies, 7 runs (38 atoms, 24 k-points): from 8 s (bands at 1 k-point) to 78 s (bands at 320 k-points) on 16 vCPUs (AMD EPYC), summing to 4.3 min.", "BoltzTraP2, band interpolation and Boltzmann transport (38 atoms, 6 bands, 608 irreducible k-points): 15 s on 4 vCPUs (AMD EPYC).", "Together these used 70 vCPU-minutes."]}}